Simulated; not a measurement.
{"formula": "Al7BN8", "space_group": "Cm", "property": "a dopant's or impurity's charge states, levels and formation energy", "of": {"defect": "W on B's site"}, "series": ["Guests on B's site in Al7BN8 (Cm)", "W on B's site in different crystals"], "results": {"r²SCAN": {"method": {"name": "r²SCAN supercell at one k-point, searched from several starting structures in PBEsol, corrected for its size, and set against HSE06's band edges, with the energies of the states that are stable or nearly so from a larger supercell of 240 atoms", "program": "VASP 6.6.1 for the supercells and the alignment of the band edges, and our DFT code for the host's permittivities, gap in HSE06 and competing phases, with our own scripts for the search, the relaxations and the size correction", "known_error": "As it's run here, against 33 measured levels of 4d and 5d metals on a site (21 in Si or Ge), this method was 0.18 eV off on average, or 14% of the gap (35% at worst), and mostly too high, where guessing mid-gap is 26% off. Any that it didn't find in the gap (5) count as at its edge. That passed our mark. The tests of the method as it's run here weren't blind: the calculation, and our rules for which values count, were refined after results on those cases had been seen, though nothing was fitted to them. Formation energies were checked only for 8 interstitial 3d metals in Si, and were 0.43 eV (16%) from measured ones on average, and mostly too low.", "formation_energies": "They are VASP's, all lowered by 0.16 eV, which is our DFT code's difference from it on single points at a charge of +1, each with its own elements. That is because VASP's PAW files here are lighter. At a charge of +3 the shifted energy still lies about 0.14 eV above our DFT code's."}, "values": {"host_band_gap_in_HSE06_eV": 5.08, "stable_charges": [3, 2, 1, 0, -1], "transition_levels": [{"charges": "+3/+2", "above_valence_band_eV": 1.53, "below_conduction_band_eV": 3.55}, {"charges": "+2/+1", "above_valence_band_eV": 2.07, "below_conduction_band_eV": 3.02}, {"charges": "+1/0", "above_valence_band_eV": 3.76, "below_conduction_band_eV": 1.33}, {"charges": "0/-1", "above_valence_band_eV": 4.26, "below_conduction_band_eV": 0.82}], "formation_energy_with_fermi_level_at_valence_band_top_eV": {"+3": -5.76, "+2": -4.22, "+1": -2.16, "0": 1.6, "-1": 5.87, "-2": 11.13, "-3": 16.11, "-4": 21.99}, "formation_energy_with_fermi_level_in_mid_gap_eV": 0.39, "growth_for_these_energies": {"favours_the_defect": "most", "chemical_potentials_from_elements_at_0_K_eV": {"W": 0.0, "B": -1.72}, "in_equilibrium_with": ["the phases into which the crystal would decompose, in its place", "N₂ gas at 1000 K and 1 bar", "elemental W", "solid BN from the Materials Project"]}, "unpaired_electrons": {"+3": 0, "+2": 1, "+1": 2, "0": null, "-1": 4}, "capture_of_a_carrier": {"charge_before": 2, "captures": "electron", "zero_phonon_line_eV": 3.02, "relaxation_energy_eV": 0.76, "mean_phonon_energy_meV": 96, "huang_rhys_factor": 7.9, "classical_barrier_to_nonradiative_capture_eV": 1.69, "emission_peak_if_radiative_eV": 2.26, "emission_width_at_300_K_eV": 0.65}}, "bader_charges": {"method": "Bader's partition of r²SCAN's density in our DFT code, on VASP's structures and spins, in units of e. They are usually much smaller than formal charges.", "by_the_cell's_charge": {"+3": {"guest": 2.58, "atom_that_it_replaces": 2.16, "nearest_neighbours": [{"element": "N", "count": 4, "mean_charge": -1.97, "in_the_perfect_crystal": -2.41}]}, "+2": {"guest": 2.3, "atom_that_it_replaces": 2.16, "nearest_neighbours": [{"element": "N", "count": 4, "mean_charge": -2.09, "in_the_perfect_crystal": -2.41}]}, "+1": {"guest": 1.98, "atom_that_it_replaces": 2.16, "nearest_neighbours": [{"element": "N", "count": 4, "mean_charge": -2.2, "in_the_perfect_crystal": -2.41}]}, "0": {"guest": 1.59, "atom_that_it_replaces": 2.16, "nearest_neighbours": [{"element": "N", "count": 4, "mean_charge": -2.28, "in_the_perfect_crystal": -2.41}]}, "−1": {"guest": 1.15, "atom_that_it_replaces": 2.16, "nearest_neighbours": [{"element": "N", "count": 4, "mean_charge": -2.35, "in_the_perfect_crystal": -2.41}]}}}, "second_code": {"method": "Our DFT code repeated the stable states in r²SCAN as single points on VASP's structures and spins, with its own PAW files and its own energies of the elements. It then searched each for a lower electronic state, with the spin free and the atoms held. The structures, the band edges, any change in a larger supercell and any hydrogen-like estimate are taken from the first calculation, so those aren't checked.", "levels_above_valence_band": {"(+3/+2)": {"VASP_eV": 1.53, "dft_eV": 1.62, "difference_as_percent_of_the_gap": 1.6}, "(+2/+1)": {"VASP_eV": 2.07, "dft_eV": 2.12, "difference_as_percent_of_the_gap": 1.1}, "(+1/0)": {"VASP_eV": 3.76, "dft_eV": 3.79, "difference_as_percent_of_the_gap": 0.6}, "(0/−1)": {"VASP_eV": 4.26, "dft_eV": 4.27, "difference_as_percent_of_the_gap": 0.2}}, "formation_energy_from_the_elements_in_mid_gap": {"VASP_eV": 2.26, "dft_eV": 2.1, "difference_as_percent": -7.0}, "search_by_charge": {"+3": "It found no state more than 0.05 eV lower.", "+2": "It found no state more than 0.05 eV lower.", "+1": "It found no state more than 0.05 eV lower.", "0": "It found no state more than 0.05 eV lower.", "−1": "It found no state more than 0.05 eV lower."}}, "g0w0": {"method": "Our DFT code ran G₀W₀ from r²SCAN, without spin–orbit coupling, on the host's own cell, with a k-mesh of 3×3×3, and on the defect's closed shells, with the supercell's 96 sites and one k-point. A closed shell's quasiparticle gives the level with the atoms held, and our own code corrects that for the cell's size, taking its charge as a point. VASP's energy of the relaxation that follows is added where an electron leaves, and subtracted where one arrives. A level that takes several electrons at once is the mean of its steps. These levels weren't converged in the cell's size or checked against measurements, and a d or f level can depend strongly on the functional from which G₀W₀ starts.", "host's_gap_eV": 5.84, "levels": {"(+3/+2)": {"r²SCAN's_level_as_percent_of_HSE06's_gap": 30, "G₀W₀'s_level_above_its_valence_band_eV": 1.73, "as_percent_of_its_gap": 30, "steps": [{"from_charge": 3, "to_charge": 2, "G₀W₀'s_level_with_the_atoms_held_eV": 2.4, "r²SCAN's_relaxation_energy_eV": 0.77, "change_in_a_larger_supercell_eV": 0.09}]}}}}, "HSE06": {"method": {"name": "HSE06 supercell at one k-point, with the atoms relaxed from where r²SCAN left them after a search in PBEsol, and corrected for its size, with r²SCAN's changes of energy in a larger supercell of 240 atoms", "program": "Our DFT code, after the semilocal runs in VASP 6.6.1, with our own scripts for the search, the relaxations and the size correction", "known_error": "As it's run here, against 33 measured levels of 4d and 5d metals on a site (21 in Si or Ge), this method was 0.12 eV off on average, or 10% of the gap (32% at worst), and mostly too high, where guessing mid-gap is 26% off. Any that it didn't find in the gap (6) count as at its edge. That passed our mark. The tests of the method as it's run here weren't blind: the calculation, and our rules for which values count, were refined after results on those cases had been seen, though nothing was fitted to them."}, "values": {"host_band_gap_eV": 5.04, "stable_charges": [3, 2, 1, 0, -1, -3], "transition_levels": [{"charges": "+3/+2", "above_valence_band_eV": 1.42, "below_conduction_band_eV": 3.62}, {"charges": "+2/+1", "above_valence_band_eV": 1.95, "below_conduction_band_eV": 3.09}, {"charges": "+1/0", "above_valence_band_eV": 3.65, "below_conduction_band_eV": 1.39}, {"charges": "0/-1", "above_valence_band_eV": 4.09, "below_conduction_band_eV": 0.96}, {"charges": "-1/-3", "above_valence_band_eV": 4.97, "below_conduction_band_eV": 0.07}], "capture_of_a_carrier": {"charge_before": 2, "captures": "electron", "zero_phonon_line_eV": 3.09, "relaxation_energy_eV": 0.82, "mean_phonon_energy_meV": 95, "huang_rhys_factor": 8.6, "classical_barrier_to_nonradiative_capture_eV": 1.58, "emission_peak_if_radiative_eV": 2.28, "emission_width_at_300_K_eV": 0.67}}}, "DD-RSH-CAM": {"method": {"name": "DD-RSH-CAM supercell at one k-point, with the atoms relaxed from where r²SCAN left them after a search in PBEsol, and corrected for its size, with r²SCAN's changes of energy in a larger supercell of 240 atoms", "program": "Our DFT code, after the semilocal runs in VASP 6.6.1, with our own scripts for the search, the relaxations and the size correction", "known_error": "As it's run here, against 31 measured levels of 4d and 5d metals on a site (21 in Si or Ge), this method was 0.17 eV off on average, or 13% of the gap (32% at worst), and mostly too high, where guessing mid-gap is 25% off. Any that it didn't find in the gap (6) count as at its edge. That passed our mark. It gave no value for 2 more. The tests of the method as it's run here weren't blind: the calculation, and our rules for which values count, were refined after results on those cases had been seen, though nothing was fitted to them."}, "values": {"host_band_gap_eV": 5.89, "stable_charges": [3, 2, 1, 0, -1, -3], "transition_levels": [{"charges": "+3/+2", "above_valence_band_eV": 1.87, "below_conduction_band_eV": 4.03}, {"charges": "+2/+1", "above_valence_band_eV": 2.36, "below_conduction_band_eV": 3.53}, {"charges": "+1/0", "above_valence_band_eV": 4.17, "below_conduction_band_eV": 1.73}, {"charges": "0/-1", "above_valence_band_eV": 4.61, "below_conduction_band_eV": 1.28}, {"charges": "-1/-3", "above_valence_band_eV": 5.58, "below_conduction_band_eV": 0.32}], "capture_of_a_carrier": {"charge_before": 2, "captures": "electron", "zero_phonon_line_eV": 3.53, "relaxation_energy_eV": 0.85, "mean_phonon_energy_meV": 97, "huang_rhys_factor": 8.8, "classical_barrier_to_nonradiative_capture_eV": 2.11, "emission_peak_if_radiative_eV": 2.68, "emission_width_at_300_K_eV": 0.69}}}}, "agreement": "The functionals r²SCAN, HSE06 and DD-RSH-CAM agree that this defect can turn positive (a donor level) or negative (an acceptor level), but not on its charges: in r²SCAN it is stable at a charge of +3, +2, +1, 0 and −1; in HSE06 and DD-RSH-CAM at +3, +2, +1, 0, −1 and −3. A level counts here however deep it is, and needn't dope the crystal. Of the levels that can be compared, (0/−1) differs most: r²SCAN, HSE06 and DD-RSH-CAM put it 84%, 81% and 78% of the way up their gaps, and differ by 6% of the gap. These results aren't independent: the hybrids start from r²SCAN's structures and spins, or from each other's, and try no other charge, and r²SCAN takes HSE06's band edges.", "formation_energy_from_the_elements_in_mid_gap": {"about": "The guest comes from its element at 0 K, and any atom that it replaces returns to its own, so no compound limits their chemical potentials. The Fermi level is in the middle of HSE06's gap, and each method has its own lowest charge there. The elements have r²SCAN's structures and magnetic orders in each method, but for weak moments and moves worth under 0.05 eV, and any change that r²SCAN found in a larger supercell is added in each. Unless it's noted otherwise, the r²SCAN and rev-vdW-DF2 values are VASP's, shifted by our DFT code's difference from it on single points in r²SCAN. The HSE06 value comes from the same code and supercells as its levels, with no dispersion forces. The rev-vdW-DF2 value comes from single points in VASP on r²SCAN's structures and spins, at each charge within 0.5 eV of the lowest in r²SCAN. HSE06's and rev-vdW-DF2's formation energies haven't been checked against measurements. HSE06's value rests on elemental W, and a hybrid is poorly suited to a metal with partly filled d bands.", "r²SCAN": {"program": "VASP, shifted towards our DFT code", "charge": 1, "energy_eV": 2.1}, "HSE06": {"program": "our DFT code", "charge": 1, "energy_eV": 2.15, "by_charge_with_fermi_level_at_valence_band_top_eV": {"+3": -3.75, "+2": -2.33, "+1": -0.37, "0": 3.28, "−1": 7.37, "−3": 17.31}}, "rev-vdW-DF2": {"program": "VASP, shifted towards our DFT code", "charge": 1, "energy_eV": 2.67}, "agreement": {"on_the_sign": "they agree", "spread_eV": 0.57, "spread_as_percent_of_the_mean_size": 25}}, "explaining_quantities": {"about": "These are for the first supercell, and the charges that came out stable, except those whose energy is only an estimate. Each functional relaxes from the last one's structure, and stops once it's predicted to gain under 8 meV more (16 in r²SCAN, after its first step), so distances may be a few hundredths of an Å off its own minimum, or still the last one's. One k-point can split bonds that should be equal, by as much as 6% for a soft centre in a narrow gap, and so a splitting of that size doesn't show a real distortion. A guest's move off its site may be false too. Orbitals are Kohn–Sham ones at the supercell's one k-point, which misses the band edges, and count from that functional's own valence-band top with no correction for the cell's charge, so they aren't transition levels. The nearest atoms needn't all be bonded.", "host_band_edges_on_r²SCAN's_structure_with_the_mean_potentials_aligned": {"r²SCAN": {"valence_band_top_eV": 0.0, "conduction_band_bottom_eV": 4.35}, "HSE06": {"valence_band_top_eV": -0.65, "conduction_band_bottom_eV": 4.43}}, "host_static_permittivity_in_r²SCAN_principal_values": [8.9, 9.5, 9.6], "r²SCAN": {"moments_and_shares": "within VASP's atomic spheres", "nearest_atoms_of_the_replaced_atom_Å": {"N": [1.63, 1.68, 1.71, 1.71]}, "by_charge": {"+3": {"nearest_atoms_Å": {"N": [1.88, 1.88, 1.89, 1.89]}, "guest_off_its_site_Å": 0.14, "largest_move_of_a_host_atom_Å": 0.23, "the_cell's_moment_μB": 0, "highest_filled_orbital": {"eV": -0.29, "percent_on_the_guest": 0}, "lowest_empty_orbital": {"eV": 1.9, "percent_on_the_guest": 73}}, "+2": {"nearest_atoms_Å": {"N": [1.91, 1.95, 1.96, 1.98]}, "guest_off_its_site_Å": 0.22, "largest_move_of_a_host_atom_Å": 0.3, "the_cell's_moment_μB": 1, "moment_on_the_guest_μB": 0.78, "highest_filled_orbital": {"eV": 1.53, "percent_on_the_guest": 73}, "lowest_empty_orbital": {"eV": 2.1, "percent_on_the_guest": 74}}, "+1": {"nearest_atoms_Å": {"N": [1.99, 1.99, 2.0, 2.09]}, "guest_off_its_site_Å": 0.28, "largest_move_of_a_host_atom_Å": 0.37, "the_cell's_moment_μB": 2, "moment_on_the_guest_μB": 1.57, "highest_filled_orbital": {"eV": 1.8, "percent_on_the_guest": 76}, "lowest_empty_orbital": {"eV": 3.6, "percent_on_the_guest": 71}}, "0": {"is_settled": false, "nearest_atoms_Å": {"N": [2.06, 2.07, 2.12, 2.14]}, "guest_off_its_site_Å": 0.29, "largest_move_of_a_host_atom_Å": 0.49, "the_cell's_moment_μB": 3, "moment_on_the_guest_μB": 2.13, "highest_filled_orbital": {"eV": 2.93, "percent_on_the_guest": 67}, "lowest_empty_orbital": {"eV": 3.65, "percent_on_the_guest": 75}}, "-1": {"nearest_atoms_Å": {"N": [2.14, 2.15, 2.17, 2.26, 2.67]}, "guest_off_its_site_Å": 0.31, "largest_move_of_a_host_atom_Å": 0.6, "the_cell's_moment_μB": 4, "moment_on_the_guest_μB": 2.75, "highest_filled_orbital": {"eV": 3.18, "percent_on_the_guest": 75}, "lowest_empty_orbital": {"eV": 4.48, "percent_on_the_guest": 81}}}}, "HSE06": {"moments_and_shares": "Hirshfeld's and Voronoi's, in our DFT code", "nearest_atoms_of_the_replaced_atom_Å": {"N": [1.63, 1.68, 1.71, 1.71]}, "by_charge": {"+3": {"nearest_atoms_Å": {"N": [1.86, 1.87, 1.88, 1.88]}, "guest_off_its_site_Å": 0.13, "largest_move_of_a_host_atom_Å": 0.22, "the_cell's_moment_μB": 0, "highest_filled_orbital": {"eV": -0.3, "percent_on_the_guest": 0}, "lowest_empty_orbital": {"eV": 2.96, "percent_on_the_guest": 51}}, "+2": {"nearest_atoms_Å": {"N": [1.89, 1.94, 1.95, 1.97]}, "guest_off_its_site_Å": 0.22, "largest_move_of_a_host_atom_Å": 0.29, "the_cell's_moment_μB": 1, "moment_on_the_guest_μB": 0.7, "highest_filled_orbital": {"eV": 1.51, "percent_on_the_guest": 52}, "lowest_empty_orbital": {"eV": 3.17, "percent_on_the_guest": 53}}, "+1": {"nearest_atoms_Å": {"N": [1.99, 1.99, 1.99, 2.09]}, "guest_off_its_site_Å": 0.31, "largest_move_of_a_host_atom_Å": 0.38, "the_cell's_moment_μB": 2, "moment_on_the_guest_μB": 1.42, "highest_filled_orbital": {"eV": 1.79, "percent_on_the_guest": 55}, "lowest_empty_orbital": {"eV": 4.51, "percent_on_the_guest": 41}}, "0": {"nearest_atoms_Å": {"N": [2.05, 2.07, 2.1, 2.12]}, "guest_off_its_site_Å": 0.28, "largest_move_of_a_host_atom_Å": 0.48, "the_cell's_moment_μB": 3, "moment_on_the_guest_μB": 1.99, "highest_filled_orbital": {"eV": 3.17, "percent_on_the_guest": 44}, "lowest_empty_orbital": {"eV": 4.58, "percent_on_the_guest": 46}}, "-1": {"nearest_atoms_Å": {"N": [2.14, 2.15, 2.16, 2.23, 2.66]}, "guest_off_its_site_Å": 0.29, "largest_move_of_a_host_atom_Å": 0.59, "the_cell's_moment_μB": 4, "moment_on_the_guest_μB": 2.62, "highest_filled_orbital": {"eV": 3.35, "percent_on_the_guest": 51}, "lowest_empty_orbital": {"eV": 5.47, "percent_on_the_guest": 41}}, "-3": {"nearest_atoms_Å": {"N": [2.14, 2.14, 2.16, 2.21]}, "guest_off_its_site_Å": 0.27, "largest_move_of_a_host_atom_Å": 0.6, "the_cell's_moment_μB": 4, "moment_on_the_guest_μB": 2.6, "highest_filled_orbital": {"eV": 3.19, "percent_on_the_guest": 39}, "lowest_empty_orbital": {"eV": 5.29, "percent_on_the_guest": 44}}}}, "DD-RSH-CAM": {"moments_and_shares": "Hirshfeld's and Voronoi's, in our DFT code", "nearest_atoms_of_the_replaced_atom_Å": {"N": [1.63, 1.68, 1.71, 1.71]}, "by_charge": {"+3": {"nearest_atoms_Å": {"N": [1.86, 1.86, 1.87, 1.87]}, "guest_off_its_site_Å": 0.12, "largest_move_of_a_host_atom_Å": 0.21, "the_cell's_moment_μB": 0, "highest_filled_orbital": {"eV": -0.32, "percent_on_the_guest": 0}, "lowest_empty_orbital": {"eV": 3.94, "percent_on_the_guest": 51}}, "+2": {"nearest_atoms_Å": {"N": [1.89, 1.93, 1.95, 1.97]}, "guest_off_its_site_Å": 0.21, "largest_move_of_a_host_atom_Å": 0.28, "the_cell's_moment_μB": 1, "moment_on_the_guest_μB": 0.72, "highest_filled_orbital": {"eV": 1.4, "percent_on_the_guest": 51}, "lowest_empty_orbital": {"eV": 4.12, "percent_on_the_guest": 53}}, "+1": {"nearest_atoms_Å": {"N": [1.99, 1.99, 1.99, 2.09]}, "guest_off_its_site_Å": 0.29, "largest_move_of_a_host_atom_Å": 0.37, "the_cell's_moment_μB": 2, "moment_on_the_guest_μB": 1.46, "highest_filled_orbital": {"eV": 1.65, "percent_on_the_guest": 54}, "lowest_empty_orbital": {"eV": 5.46, "percent_on_the_guest": 40}}, "0": {"nearest_atoms_Å": {"N": [2.06, 2.08, 2.1, 2.13]}, "guest_off_its_site_Å": 0.27, "largest_move_of_a_host_atom_Å": 0.48, "the_cell's_moment_μB": 3, "moment_on_the_guest_μB": 2.06, "highest_filled_orbital": {"eV": 3.24, "percent_on_the_guest": 45}, "lowest_empty_orbital": {"eV": 5.55, "percent_on_the_guest": 45}}, "-1": {"nearest_atoms_Å": {"N": [2.15, 2.16, 2.17, 2.24, 2.67]}, "guest_off_its_site_Å": 0.28, "largest_move_of_a_host_atom_Å": 0.59, "the_cell's_moment_μB": 4, "moment_on_the_guest_μB": 2.7, "highest_filled_orbital": {"eV": 3.4, "percent_on_the_guest": 51}, "lowest_empty_orbital": {"eV": 6.53, "percent_on_the_guest": 33}}, "-3": {"nearest_atoms_Å": {"N": [2.13, 2.15, 2.17, 2.24]}, "guest_off_its_site_Å": 0.27, "largest_move_of_a_host_atom_Å": 0.6, "the_cell's_moment_μB": 4, "moment_on_the_guest_μB": 2.69, "highest_filled_orbital": {"eV": 3.4, "percent_on_the_guest": 3}, "lowest_empty_orbital": {"eV": 6.31, "percent_on_the_guest": 41}}}}}, "structure": {"host": {"relaxed_in": "r²SCAN", "relaxed_by": "our DFT code", "cell": {"a": 9.766, "b": 6.092, "c": 7.183, "beta": 132.7}, "sites": [["Al", "2a", 0, 0, 0], ["Al", "2a", 0.0951, 0, 0.6771], ["Al", "2a", 0.5158, 0, 0.004], ["Al", "4b", 0.2637, 0.2519, 0.5113], ["Al", "4b", 0.3422, 0.2447, 0.1726], ["B", "2a", 0.5887, 0, 0.6741], ["N", "2a", 0.3234, 0, 0.0039], ["N", "2a", 0.4203, 0, 0.671], ["N", "2a", 0.7938, 0, 0.9766], ["N", "2a", 0.9055, 0, 0.6749], ["N", "4b", 0.0727, 0.2707, 0.5221], ["N", "4b", 0.1504, 0.2458, 0.1743]], "starting_structure": "an ordered model of a disordered alloy, made by putting other elements into a structure from the Materials Project or the Crystallography Open Database and relaxing it with the learned potential PET-OMat"}, "defect_in_r²SCAN": {"supercell_vectors_Å": [[9.766, 0.0, 0.005], [4.883, -9.137, 0.003], [-0.018, 0.0, -10.558]], "the_16_nearest_atoms_from_the_guest_by_charge_Å": {"+3": [["N", -1.88, 0.0, -0.01], ["N", 0.46, 0.0, 1.82], ["N", 0.52, 1.58, -0.89], ["N", 0.52, -1.59, -0.89], ["N", 2.83, 0.0, 0.02], ["Al", 2.42, 0.0, 1.83], ["Al", 2.51, -1.59, -0.89], ["Al", 2.51, 1.59, -0.89], ["Al", -2.56, 0.0, 1.85], ["Al", -0.12, 1.55, -2.77], ["Al", -0.12, -1.55, -2.77], ["Al", -0.11, 3.19, 0.05], ["Al", -0.11, -3.19, 0.05], ["Al", -2.63, 1.62, -0.9], ["Al", -2.63, -1.62, -0.9], ["Al", -0.11, -1.65, 2.77]], "+2": [["N", 0.36, -0.02, 1.87], ["N", 0.46, 1.62, -0.98], ["N", 0.47, -1.64, -0.97], ["N", -1.98, 0.0, -0.02], ["N", 2.72, -0.01, -0.01], ["Al", 2.32, -0.01, 1.81], ["Al", 2.4, 1.59, -0.93], ["Al", 2.4, -1.61, -0.93], ["Al", -0.18, 3.16, 0.0], ["Al", -0.18, -3.17, 0.0], ["Al", -2.63, -0.01, 1.79], ["Al", -0.21, 1.54, -2.79], ["Al", -0.2, -1.56, -2.78], ["Al", -0.2, 1.63, 2.74], ["Al", -0.2, -1.65, 2.74], ["Al", -2.68, 1.57, -0.9]], "+1": [["N", 0.41, -1.7, -0.94], ["N", 0.41, 1.71, -0.94], ["N", 0.33, 0.0, 1.97], ["N", -2.09, 0.0, 0.02], ["N", 2.63, 0.0, 0.04], ["Al", 2.22, 0.0, 1.88], ["Al", 2.31, -1.61, -0.89], ["Al", 2.31, 1.61, -0.89], ["Al", -0.26, -1.56, -2.71], ["Al", -0.26, 1.56, -2.71], ["Al", -0.25, -3.16, 0.04], ["Al", -0.25, 3.16, 0.04], ["Al", -0.26, -1.61, 2.77], ["Al", -0.26, 1.61, 2.77], ["Al", -2.67, 0.0, 1.8], ["Al", -2.73, -1.55, -0.84]], "0, not settled": [["N", 0.47, -1.79, -0.9], ["N", 0.47, 1.82, -0.87], ["N", -2.11, 0.01, 0.13], ["N", 0.34, 0.04, 2.11], ["N", 2.65, 0.01, 0.12], ["Al", 2.33, -1.6, -0.8], ["Al", 2.32, 1.63, -0.8], ["Al", 2.2, 0.03, 1.96], ["Al", -0.23, 1.54, -2.57], ["Al", -0.24, -1.51, -2.59], ["Al", -0.23, -3.16, 0.13], ["Al", -0.23, 3.18, 0.14], ["Al", -2.71, -1.53, -0.75], ["Al", -2.7, 1.56, -0.74], ["Al", -2.65, 0.02, 1.9], ["Al", -0.24, -1.56, 2.86]], "-1": [["N", 0.51, -1.87, -0.9], ["N", -2.15, 0.04, 0.14], ["N", 0.5, 1.93, -0.87], ["N", 0.39, 0.05, 2.22], ["N", 2.66, 0.03, 0.15], ["Al", 2.32, -1.58, -0.76], ["Al", -0.22, -1.48, -2.53], ["Al", 2.32, 1.65, -0.76], ["Al", -0.22, 1.55, -2.52], ["Al", 2.21, 0.04, 2.0], ["Al", -0.22, -3.12, 0.18], ["Al", -2.7, -1.51, -0.71], ["Al", -2.7, 1.58, -0.71], ["Al", -0.22, 3.2, 0.18], ["Al", -0.22, -1.55, 2.85], ["Al", -2.63, 0.04, 1.92]]}}}, "notes": {"on all the methods": ["Charges from +3 to −5 were calculated, in a supercell of 96 atoms whose images lie 9.8 Å apart. There, at one mean-value k-point, away from Γ, VASP relaxed 101 defect structures with PBEsol, and then, with r²SCAN, the best at each charge that the defect held. A relaxation stops, often at its first step in the second functional, once it is predicted to gain under 4 meV more in the first or 8 meV in the second (16 after its first step), and that gain is counted. One that runs out of steps may have up to 50 meV left. The size correction (after Kumagai and Oba) uses a static permittivity of 8.9 to 9.6 by axis. Of the structures in PBEsol, 44 began from random distortions, at charges of +3, +2, +1, 0, −1, −2 and −3. Where PBEsol left other forms near the best there, the lowest few were relaxed in r²SCAN too. That stage found no clearly lower state that is counted.", "Only the nearest neighbours are listed, so longer bonds may be left out.", "Every value leaves out spin–orbit coupling, which in r²SCAN hardly changes the host's gap. It is strong in the 5d shell of W, so any level or spin that involves that shell is less sure.", "The host was relaxed with its symmetry kept. On a coarser k-mesh that both codes took, VASP's gap with the supercell's PAW files differs from our DFT code's in HSE06 by −0.005 eV (−0.1%), and in DD-RSH-CAM by −0.019 eV (−0.3%).", "DD-RSH-CAM's share of exact exchange comes from the electronic permittivity in r²SCAN, and wasn't made self-consistent. Fitted to the screening in the random-phase approximation on r²SCAN's bands, its inverse range is 1.45 Å⁻¹.", "The search can still miss a lower structure. In 91 settled defects of a random sample, twelve further random starting structures at each charge that they held lowered the least energy at some Fermi level by over 0.1 eV in 11, in r²SCAN's first supercell. The median of those falls was 0.4 eV (17% of the gap), and the largest 1.9 eV. Counting unstable charges too, 27 of 424 states fell by over 0.1 eV. This record's values include no such further random structures.", "To scale any error here, 0.1 eV is 2% of this crystal's gap in HSE06. The tests and other runs of ours that the methods' notes cite mostly used earlier builds of the programs."], "on r²SCAN": ["Aligned by the mean electrostatic potential, HSE06's valence-band top lies 0.65 eV below r²SCAN's, and its conduction-band bottom 0.08 eV above r²SCAN's, whose gap is 4.35 eV with the supercell's settings. Unless it is said below, a deep level stays put while those edges move, so its depth changes by that edge's shift.", "With r²SCAN, VASP also relaxed the states that are stable or nearly so in a larger supercell, of 240 atoms whose images lie 14.4 Å apart, and corrected them likewise. That changed their energies by −0.21 eV at +3, −0.12 eV at +2, −0.08 eV at +1, −0.10 eV at 0, −0.13 eV at −1 and −0.13 eV at −2. One more state was run in that cell, but at a charge of −3, a carrier that was held in the first cell didn't stay localised there by our test, which can be too strict, so its energy is less sure. The results include those changes, while the structures and the relaxation that follows a capture are the first cell's. Any other charge takes the change of the nearest one that was repeated. Counting from the valence-band top, the first cell alone gave (+3/+2) at 1.44 eV; (+2/+1) at 2.03 eV; (+1/0) at 3.78 eV; (0/−1) at 4.30 eV.", "At a charge of +3, it has 4 N at 1.89 Å, where B had 4 N at 1.63 to 1.71 Å. At a charge of +2, with one unpaired electron and 86% of the atoms' spin on one W, it has 4 N at 1.91 to 1.98 Å, where B had 4 N at 1.63 to 1.71 Å. At a charge of +1, with two unpaired electrons and 89% of the atoms' spin on one W, it has 4 N at 1.99 to 2.09 Å, where B had 4 N at 1.63 to 1.71 Å, and lies 0.3 Å off the site. At a charge of 0, with three unpaired electrons and 87% of the atoms' spin on one W, it has 4 N at 2.06 to 2.14 Å, where B had 4 N at 1.63 to 1.71 Å, and lies 0.3 Å off the site. At a charge of −1, with four unpaired electrons and 88% of the atoms' spin on one W, it has 4 N at 2.14 to 2.26 Å, where B had 4 N at 1.63 to 1.71 Å, and lies 0.3 Å off the site.", "These energies put the crystal 135 meV per atom above its competing phases of other formulas, so it is taken as level with them, which narrows the chemical potentials' range or fixes them.", "At a charge of +2 the defect can capture an electron from the conduction-band bottom, which frees 3.02 eV. The atoms then move, by 1.3 amu^½ Å in mass-weighted distance, and give 0.76 eV to phonons, so the emission peaks at 2.26 eV. Of that relaxation, 0.26 eV is the correction for the cell's size, mostly for the ions' polarisation beyond it. The motion and its forces are only those within the cell. By the forces that set off that motion, the phonons' mean energy is 96 meV, and so the Huang–Rhys factor is 7.9. That makes the band 0.63 eV wide at half its height in the cold, and 0.65 eV at 300 K. The two states' parabolas cross 1.7 eV up, which is the classical barrier to capture without light. Any error in HSE06's gap passes into these energies. Stiff modes rule the phonons' mean energy, so the Huang–Rhys factor is a lower bound. This isn't the light of a transition within W's own d or f shells, which wasn't calculated. The electron is taken from its band's edge, though by this method it first traps itself in this crystal, by perhaps 0.32 eV, which would lower the zero-phonon line by as much. In our tests of an earlier version of this method in GaN, emission peaks were 0.15 to 0.9 eV too low, or 4 to 26% of its gap.", "Where W has a partly filled d or f shell, its levels are less sure, since r²SCAN misplaces such a shell. The spin isn't settled, since in the first supercell, with one unpaired electron the charge of 0 lies only about 0.01 eV higher than with three.", "With the Fermi level at the valence-band top, the formation energy is 28.09 eV at a charge of −5. By these runs that charge is never stable, and in a larger cell the defect may not keep it.", "N₂ is taken as no richer than at 1000 K and 1 bar, and all else is at 0 K. With the Fermi level less than 2.16 eV above the valence-band top its energy is below zero, so it would form until it had pushed the Fermi level back. No growth is in equilibrium with so unstable a crystal. ", "The size correction reaches 2.4 eV in the first supercell, so the energy at a charge of +3 and −4 is less sure. HSE06 often makes so wide a gap too narrow, by a few tenths of an eV or, in the widest, by over 2 eV, so levels may lie further from one edge or both than is given, and one just inside the true gap may be missed. The edges' error also passes into the formation energies of charged states, and of those with a shallow or localised carrier.", "The chemical potentials rest on energies at 0 K in r²SCAN, by our DFT code, of the elements, the host and any competing phases, each relaxed within its symmetry and searched for lower magnetic states in small cells. Those phases were picked from lists of known and predicted crystals by earlier calculations and learned potentials' estimates, so one may have been missed. Unmeasured cells that seem to be only the host with a little of the guest weren't counted."], "on HSE06": ["Our DFT code then relaxed the perfect cell and 16 of the defect's structures in HSE06, on the same lattice. The perfect cell's atoms moved by up to 0.01 Å, which gained 0.01 eV, and the defect's structures were given the same moves beforehand. The valence-band top and the gap of 5.04 eV are HSE06's by our DFT code for the crystal's own cell, whose atoms were relaxed likewise, but on a k-mesh and with its symmetry kept. That narrowed the gap by 0.04 eV.", "At each structure's end our DFT code searched for a lower electronic state, with the net spin free. The atoms were held in that search, so it can miss a state that is lower only once they have moved. For the states that count it found none more than 0.03 eV lower.", "With r²SCAN, VASP also relaxed the states that are stable or nearly so in a larger supercell, of 240 atoms whose images lie 14.4 Å apart, and corrected them likewise. That changed their energies by −0.21 eV at +3, −0.12 eV at +2, −0.08 eV at +1, −0.10 eV at 0, −0.13 eV at −1 and −0.13 eV at −2. One more state was run in that cell, but at a charge of −3, a carrier that was held in the first cell didn't stay localised there by our test, which can be too strict, so its energy is less sure. HSE06 wasn't run in that cell, and its energies at those charges are given the same changes. Any other charge takes the change of the nearest one that was repeated.", "As the Fermi level rises through the gap, the defect's charge goes from +3 to +2, then +1, then 0, then −1, then −3. (+3/+2) lies 1.42 eV above the valence-band top and 3.62 eV below the conduction-band bottom. (+2/+1) lies 1.95 eV above the valence-band top and 3.09 eV below the conduction-band bottom. (+1/0) lies 3.65 eV above the valence-band top and 1.39 eV below the conduction-band bottom. (0/−1) lies 4.09 eV above the valence-band top and 0.96 eV below the conduction-band bottom. (−1/−3) lies 4.97 eV above the valence-band top and 0.07 eV below the conduction-band bottom. It takes more than one electron at once (negative U), and there the charge −2 lies 0.19 eV higher.", "Counting from the valence-band top, the study from r²SCAN's energies, in HSE06's gap of 5.08 eV on r²SCAN's structure, has (+3/+2) at 1.54 eV; (+2/+1) at 2.07 eV; (+1/0) at 3.76 eV; (0/−1) at 4.26 eV.", "At a charge of +3, it has 4 N at 1.87 Å, where B had 4 N at 1.63 to 1.71 Å. At a charge of +2, with one unpaired electron and 70% of the atoms' spin on one W, it has 4 N at 1.89 to 1.97 Å, where B had 4 N at 1.63 to 1.71 Å. At a charge of +1, with two unpaired electrons and 71% of the atoms' spin on one W, it has 4 N at 1.99 to 2.09 Å, where B had 4 N at 1.63 to 1.71 Å, and lies 0.3 Å off the site. At a charge of 0, with three unpaired electrons and 67% of the atoms' spin on one W, it has 4 N at 2.05 to 2.12 Å, where B had 4 N at 1.63 to 1.71 Å, and lies 0.3 Å off the site. At a charge of −1, with four unpaired electrons and 65% of the atoms' spin on one W, it has 4 N at 2.14 to 2.23 Å, where B had 4 N at 1.63 to 1.71 Å, and lies 0.3 Å off the site.", "The defect's own relaxation in HSE06 gained 0.01 eV at +3, 0.01 eV at +2, 0.02 eV at +1, 0.02 eV at 0, 0.02 eV at −1, 0.02 eV at −2, 0.03 eV at −3, 0.01 eV at −4 and 0.02 eV at −5.", "At a charge of +2 the defect can capture an electron from the conduction-band bottom, which frees 3.09 eV. The atoms then move, by 1.6 amu^½ Å in mass-weighted distance, and give 0.82 eV to phonons, so the emission peaks at 2.28 eV. Of that relaxation, 0.25 eV is the correction for the cell's size, mostly for the ions' polarisation beyond it. The motion and its forces are only those within the cell. By the forces that set off that motion, the phonons' mean energy is 95 meV, and so the Huang–Rhys factor is 8.6. That makes the band 0.66 eV wide at half its height in the cold, and 0.67 eV at 300 K. The two states' parabolas cross 1.6 eV up, which is the classical barrier to capture without light. Any error in HSE06's gap passes into these energies. Stiff modes rule the phonons' mean energy, so the Huang–Rhys factor is a lower bound. This isn't the light of a transition within W's own d or f shells, which wasn't calculated. This hybrid's light, as it's calculated here, wasn't checked against measurement.", "Where W has a partly filled d or f shell, its levels are less sure, since its starting structures and spins come from semilocal functionals, and a hybrid too can misplace such a shell. That near the conduction-band bottom, and at so high a charge, (−1/−3) may not lie in the gap at all, given the error of the correction for the cell's size.", "In the study in r²SCAN, the last electron at a charge of −3 is bound hardly more deeply, if at all, than one that traps itself in the perfect crystal, which gains perhaps 0.32 eV with its self-interaction avoided. So it may belong or pass to the host, and that charge may not be stable. HSE06 often makes so wide a gap too narrow, by a few tenths of an eV or, in the widest, by over 2 eV, so levels may lie further from one edge or both than is given, and one just inside the true gap may be missed."], "on DD-RSH-CAM": ["Our DFT code then relaxed the perfect cell and 19 of the defect's structures in DD-RSH-CAM, on the same lattice. The perfect cell's atoms hardly moved. The valence-band top and the gap of 5.89 eV are DD-RSH-CAM's by our DFT code for the crystal's own cell, whose atoms were relaxed likewise, but on a k-mesh and with its symmetry kept. That hardly changed the gap. DD-RSH-CAM's share of exact exchange falls from 100% at short range to 23% at long range, which is the inverse of the crystal's electronic permittivity, and is half way between at 0.3 Å.", "At each structure's end our DFT code searched for a lower electronic state, with the net spin free. The atoms were held in that search, so it can miss a state that is lower only once they have moved. For the states that count it found none more than 0.03 eV lower.", "With r²SCAN, VASP also relaxed the states that are stable or nearly so in a larger supercell, of 240 atoms whose images lie 14.4 Å apart, and corrected them likewise. That changed their energies by −0.21 eV at +3, −0.12 eV at +2, −0.08 eV at +1, −0.10 eV at 0, −0.13 eV at −1 and −0.13 eV at −2. One more state was run in that cell, but at a charge of −3, a carrier that was held in the first cell didn't stay localised there by our test, which can be too strict, so its energy is less sure. DD-RSH-CAM wasn't run in that cell, and its energies at those charges are given the same changes. Any other charge takes the change of the nearest one that was repeated.", "As the Fermi level rises through the gap, the defect's charge goes from +3 to +2, then +1, then 0, then −1, then −3. (+3/+2) lies 1.87 eV above the valence-band top and 4.03 eV below the conduction-band bottom. (+2/+1) lies 2.36 eV above the valence-band top and 3.53 eV below the conduction-band bottom. (+1/0) lies 4.17 eV above the valence-band top and 1.73 eV below the conduction-band bottom. (0/−1) lies 4.61 eV above the valence-band top and 1.28 eV below the conduction-band bottom. (−1/−3) lies 5.58 eV above the valence-band top and 0.32 eV below the conduction-band bottom. It takes more than one electron at once (negative U), and there the charge −2 lies 0.19 eV higher.", "Counting from the valence-band top, the study from r²SCAN's energies, in HSE06's gap of 5.1 eV, has (+3/+2) at 1.54 eV; (+2/+1) at 2.07 eV; (+1/0) at 3.76 eV; (0/−1) at 4.26 eV. That puts (+3/+2) 3.55 eV, (+2/+1) 3.02 eV, (+1/0) 1.32 eV and (0/−1) 0.82 eV below HSE06's conduction-band bottom.", "At a charge of +3, it has 4 N at 1.87 Å, where B had 4 N at 1.63 to 1.71 Å. At a charge of +2, with one unpaired electron and 72% of the atoms' spin on one W, it has 4 N at 1.89 to 1.97 Å, where B had 4 N at 1.63 to 1.71 Å. At a charge of +1, with two unpaired electrons and 73% of the atoms' spin on one W, it has 4 N at 1.99 to 2.09 Å, where B had 4 N at 1.63 to 1.71 Å, and lies 0.3 Å off the site. At a charge of 0, with three unpaired electrons and 69% of the atoms' spin on one W, it has 4 N at 2.06 to 2.13 Å, where B had 4 N at 1.63 to 1.71 Å, and lies 0.3 Å off the site. At a charge of −1, with four unpaired electrons and 68% of the atoms' spin on one W, it has 4 N at 2.15 to 2.24 Å, where B had 4 N at 1.63 to 1.71 Å, and lies 0.3 Å off the site.", "The defect's own relaxation in DD-RSH-CAM gained 0.03 eV at +3, 0.02 eV at +2, 0.01 eV at +1, 0.02 eV at 0, 0.02 eV at −1, 0.03 eV at −2, 0.04 eV at −3, 0.03 eV at −4 and 0.04 eV at −5.", "At a charge of +2 the defect can capture an electron from the conduction-band bottom, which frees 3.53 eV. The atoms then move, by 1.5 amu^½ Å in mass-weighted distance, and give 0.85 eV to phonons, so the emission peaks at 2.68 eV. Of that relaxation, 0.26 eV is the correction for the cell's size, mostly for the ions' polarisation beyond it. The motion and its forces are only those within the cell. By the forces that set off that motion, the phonons' mean energy is 97 meV, and so the Huang–Rhys factor is 8.8. That makes the band 0.68 eV wide at half its height in the cold, and 0.69 eV at 300 K. The two states' parabolas cross 2.1 eV up, which is the classical barrier to capture without light. Any error in DD-RSH-CAM's gap passes into these energies. Stiff modes rule the phonons' mean energy, so the Huang–Rhys factor is a lower bound. This isn't the light of a transition within W's own d or f shells, which wasn't calculated. This hybrid's light, as it's calculated here, wasn't checked against measurement.", "Where W has a partly filled d or f shell, its levels are less sure, since its starting structures and spins come from semilocal functionals, and a hybrid too can misplace such a shell.", "In the study in r²SCAN, the last electron at a charge of −3 is bound hardly more deeply, if at all, than one that traps itself in the perfect crystal, which gains perhaps 0.32 eV with its self-interaction avoided. So it may belong or pass to the host, and that charge may not be stable."]}, "run_times": ["HSE06 single point, with a search for lower states, in our DFT code, 2 runs (96 atoms): 156 to 1,619 s each on 8 vCPUs (AMD EPYC, Intel Xeon).", "HSE06 relaxation, with a search for lower states, in our DFT code, 17 runs (96 atoms): 151 to 7,928 s each on 8 vCPUs (AMD EPYC, Intel Xeon).", "HSE06 band edges of the host in our DFT code (16 atoms): 18 s on 16 vCPUs (AMD EPYC).", "HSE06 relaxation of the host's own cell in our DFT code (16 atoms): 50 s on 8 vCPUs (AMD EPYC).", "HSE06 band edges of the host in our DFT code (16 atoms): 128 s on 8 vCPUs (Intel Xeon).", "DD-RSH-CAM single point, with a search for lower states, in our DFT code, 2 runs (96 atoms): 243 to 374 s each on 8 vCPUs (AMD EPYC).", "DD-RSH-CAM relaxation, with a search for lower states, in our DFT code, 20 runs (96 atoms): 151 to 11,134 s each on 8 vCPUs (AMD EPYC, Intel Xeon).", "DD-RSH-CAM band edges of the host in our DFT code (16 atoms): 27 s on 16 vCPUs (AMD EPYC).", "DD-RSH-CAM relaxation of the host's own cell in our DFT code (16 atoms): 93 s on 8 vCPUs (AMD EPYC).", "DD-RSH-CAM band edges of the host in our DFT code (16 atoms): 83 s on 8 vCPUs (AMD EPYC).", "HSE06 single point of a reference in our DFT code, 2 runs (1 to 12 atoms): 19 to 24 s each on 8 vCPUs (AMD EPYC).", "r²SCAN single point, with a search for lower states, in our DFT code, 6 runs (96 atoms): 30 to 284 s each on 8 vCPUs (AMD EPYC, Intel Xeon).", "r²SCAN single point of a reference in our DFT code, 2 runs (1 to 12 atoms): 3 to 6 s each on 8 vCPUs (AMD EPYC).", "G₀W₀ of the host in our DFT code (16 atoms): 20 s on 16 vCPUs (AMD EPYC).", "G₀W₀ of a doped supercell in our DFT code (96 atoms): 44 s on 16 vCPUs (AMD EPYC)."]}